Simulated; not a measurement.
{"formula": "Sr2YWO6", "space_group": "C2/m", "property": "lattice thermal conductivity", "of": {"temperature_K": 300}, "method": {"name": "harmonic phonons by finite displacements in r²SCAN+U", "program": "Our DFT code for the forces and phonopy 4.13 for the interpolation, with our own scripts for the force constants and sums", "known_error": "In our tests of r²SCAN, 11 of 136 crystals with a measured structure had an imaginary mode, and in 7 crystals whose lowest mode was at 20i to 73i cm⁻¹, VASP's lay within 9 cm⁻¹ of it."}, "notes": ["Its magnetic state has less symmetry than its space group, as has any distortion that comes with it, which can split modes, and where it makes two kinds of one named point, the softer is listed.", "Wavevectors q are in the reciprocal axes of the conventional cell.", "The values leave out spin–orbit coupling.", "The remaining notes are on the crystal's structure and ground state.", "The gap in r²SCAN+U may be too narrow, but a U on Mo or W can also open a gap in a crystal that is really a metal.", "The magnetic orders were compared without spin–orbit coupling, which is strong on W, and can change which is lowest.", "r²SCAN+U can choose the wrong magnetic order, or give one to a crystal that really has none.", "A U can give moments to a compound with one d electron that really has none, as it does the metal SrVO₃, and VO₂, whose ions really pair."], "caution": "Some of these results are doubtful; see the notes after them.", "structure": {"cell": {"a": 9.971, "b": 5.873, "c": 5.891, "beta": 125.62}, "sites": [["Sr", "4i", 0.2477, 0, 0.7315], ["Y", "2a", 0, 0, 0], ["W", "2d", 0, 0.5, 0.5], ["O", "4i", 0.2721, 0, 0.1854], ["O", "8j", 0.0491, 0.2604, 0.3126]], "relaxed_in": "r²SCAN+U (U = 3 eV on W)", "starting_structure": "a calculated one from the Alexandria database"}, "values": {"conductivity_W_per_m_K": null}, "ground_state": {"method": "r²SCAN+U", "program": "our DFT code", "energy_above_hull_meV_per_atom": 17, "magnetic_order": "antiferromagnetic"}, "notes_on_the_results": {"notes": ["No conductivity was calculated, since the Boltzmann equation needs every phonon to be real.", "There are imaginary modes at 1 of the 8 wavevectors that were calculated. The lowest calculated mode is 56i cm⁻¹ at the zone-boundary point q = (1, 0, 0). It has 57% of its kinetic energy on Sr and 43% on O, and moves the atoms mostly along b. O moves furthest. So the crystal would distort at 0 K, unless zero-point motion prevents it. Heat can make such a structure stable, which harmonic phonons can't show.", "The remaining notes are on the crystal's structure and ground state.", "The lowest calculated mixture of competing phases rests on the fitted energy of W, with which that metal's compounds are usually off by 0.1 eV for each of its atoms, and seldom by over 0.3. Alloys and other metal-rich compounds of W are left out in r²SCAN+U, and one of them might lower the mixture."]}, "run_times": {"this_property": ["Our DFT code, r²SCAN+U single point, 151 runs (spin-polarised): from 32 s (20 atoms, 96 k-points) to 2.1 min (40 atoms, 48 k-points) on 16 vCPUs, summing to 3.2 h.", "Our DFT code, PBEsol+U single point, 4 runs (20 atoms, spin-polarised): from 12 s (24 k-points, light settings) to 25 s (36 k-points) on 4 vCPUs (AMD EPYC), summing to 72 s.", "Our DFT code, PBEsol+U single point (20 atoms, 150 k-points, spin-polarised): 23 s on 16 vCPUs (AMD EPYC).", "Our DFT code, PBEsol+U search for the lowest filling of the orbitals, 2 runs (20 atoms, 8 k-points, spin-polarised, light settings): 8 to 43 s each on 4 vCPUs (AMD EPYC).", "Our DFT code, PBEsol+U relaxation (20 atoms, 36 k-points, spin-polarised, 8 steps): 28 s on 16 vCPUs (AMD EPYC).", "Our DFT code, PBEsol+U single point with band energies, 2 runs (20 atoms, 150 k-points, spin-polarised): 29 s (bands at 45 k-points) and 61 s (bands at 132 k-points) on 16 vCPUs (AMD EPYC).", "Our DFT code, PBEsol+U DFPT permittivity and Born charges with their ground state (20 atoms, 60 k-points, further k-points of its own for the field's response, spin-polarised): 2.2 min on 16 vCPUs (AMD EPYC).", "phonopy, phonon spectrum and thermal properties from given force constants (10 atoms): 6 s on 4 vCPUs (AMD EPYC).", "phonopy, phonon density of states from given force constants (10 atoms): 3 s on 4 vCPUs (AMD EPYC).", "Together these used 52 vCPU-hours."]}}